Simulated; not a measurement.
{"formula": "Ba4AuTe3", "space_group": "Pmmm", "property": "plasma frequency and Fermi velocity", "method": {"name": "r²SCAN+rVV10", "program": "The DFT code and BoltzTraP2 26.3.1", "known_error": "In our tests on 28 metals, its plasma frequencies missed the measured ones by 13% in the median and were mostly too high, most of all in the magnets Fe and FeSn, at 1.7 and 2.6 times the measured."}, "notes": ["BoltzTraP2 interpolated the bands from 462 irreducible k-points. The sums over the Fermi surface are at 300 K, without spin–orbit coupling. The plasma frequency is Drude's, unscreened. All electrons are taken to have one mean free path λ, which isn't calculated. Correlations that make electrons heavier are left out.", "These are the figures of the magnetic order that is given, and can change much with that order."], "caution": "The crystal's structure or ground state is in some doubt; see the notes after the results.", "structure": {"cell": {"a": 4.893, "b": 6.953, "c": 9.825}, "sites": [["Ba", "1a", 0, 0, 0], ["Ba", "1c", 0, 0, 0.5], ["Ba", "2t", 0.5, 0.5, 0.2432], ["Au", "1e", 0, 0.5, 0], ["Te", "1g", 0, 0.5, 0.5], ["Te", "2s", 0.5, 0, 0.2493]], "relaxed_in": "r²SCAN+rVV10", "starting_structure": "a calculated one from the Open Quantum Materials Database"}, "values": {"plasma_frequency_eV": 1.68, "rms_fermi_velocity_1e5_m_per_s": 3.23, "resistivity_times_mean_free_path_1e-16_ohm_m2": 60.1, "lowest_plasma_frequency_eV": 1.56, "highest_plasma_frequency_eV": 1.75, "resistivity_times_mean_free_path_along_best_axis_1e-16_ohm_m2": 52.9, "resistivity_times_mean_free_path_along_worst_axis_1e-16_ohm_m2": 75.8, "spin_polarisation_of_current_percent": 67}, "ground_state": {"method": "r²SCAN+rVV10", "program": "dft", "energy_above_hull_meV_per_atom": 93, "magnetic_order": "ferromagnetic", "kind_of_order_is_decided_in_this_method": false}, "notes_on_the_results": {"notes": ["The plasma frequency is 1.75 eV along a, 1.74 along b and 1.56 along c, with a root mean square of 1.68.", "The resistivity times λ is 52.9 × 10⁻¹⁶ Ω m² along b, 56.2 along a and 75.8 along c, with a harmonic mean of 60.1.", "The mean plasma frequency is 1.54 eV for the majority spin and 0.68 eV for the minority spin, which add in squares. In these sums the two spins have 0.33 and 0.11 states per eV and atom, with root-mean-square velocities of 3.41 and 2.62 × 10⁵ m/s. With one relaxation time, the current's spin polarisation is 67%, in favour of the majority spin.", "The remaining notes are on the crystal's structure and ground state.", "The crystal's relaxation began in space group Pm with 8 atoms in the primitive cell, and ended within 0.03 Å of the higher symmetry of space group Pmmm.", "The magnetic order is undecided, since no order with opposed spins was tried. DFT often gives a metal weak moments that the real one lacks, so this one's may not be real."]}, "run_times": {"this_property": ["r²SCAN+rVV10 single point with band energies, 5 runs (8 atoms, 240 k-points, spin-polarised): from 61 s (bands at 64 k-points) to 2.4 min (bands at 462 k-points) on 16 vCPUs (Intel Xeon), summing to 9.2 min.", "BoltzTraP2, band interpolation and Boltzmann transport, 3 runs (8 atoms, 6 bands): from 2 s (64 irreducible k-points) to 2 s (462 irreducible k-points) on 4 vCPUs (AMD EPYC), summing to 6 s.", "Together these used 2.5 vCPU-hours."]}}